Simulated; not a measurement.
{"formula": "CaZn2N2", "space_group": "P-3m1", "property": "the band gap as a Kohn–Sham gap plus an explicit derivative discontinuity", "method": {"name": "the GLLB-SC potential, starting from the crystal as relaxed in r²SCAN", "program": "GPAW 26.7.0", "run_in": "GLLB-SC", "in_general": "Kuisma and colleagues' potential (2010) models exact exchange, and jumps when an electron is added. It runs self-consistently on the ground state's structure, in any antiferromagnetic order, without spin–orbit coupling. Against measured gaps (Tran and Blaha's list, 2017), at measured cells, ours err by 0.35 eV without bias for 29 common s–p semiconductors. They average 0.8 eV too high for 19 wide-gap insulators, and 0.9 too low for four copper(I) compounds. GPAW gives the levels and the discontinuity, and our own scripts find the band edges. Any check in JDFTx uses pseudopotentials from an atomic solver of our own, since it can't read GPAW's files."}, "structure": {"cell": {"a": 3.44, "c": 5.977}, "sites": [["Ca", "1a", 0, 0, 0], ["Zn", "2d", "1/3", "2/3", 0.3617], ["N", "2d", "1/3", "2/3", 0.7387]], "relaxed_in": "r²SCAN", "starting_structure": "a calculated one from the Materials Project"}, "values": {"band_gap_in_GLLB-SC_in_eV": 1.71, "excess_of_the_least_direct_gap_over_the_band_gap_in_GLLB-SC_in_eV": 0}, "notes_on_the_results": {"notes": ["Band gap in GLLB-SC, by GPAW, on the structure that r²SCAN gave: 1.71 eV, direct, at Γ.", "The Kohn–Sham levels lie 1.19 eV apart, and the derivative discontinuity raises the empty ones by 0.52 eV.", "Band gap in r²SCAN itself, by our DFT code in the ground state: 1.13 eV, direct, at Γ."]}, "run_times": {"this_calculation": ["GPAW, GLLB-SC ground state and band-edge search (5 atoms, 196 k-points): 46 s on 16 vCPUs (Intel Xeon)."]}}